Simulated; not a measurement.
{"formula": "Ba2MnBr6", "space_group": "P2_1/c", "property": "magnetic ground state among collinear orders", "method": {"name": "r²SCAN+U+rVV10 (U = 1.7 eV on Mn)", "program": "dft", "known_error": "On oxides and halides with a U in our tests, it told rightly whether a magnet has a net moment or is an antiferromagnet in 158 of 184, missed measured ordered moments by 0.3 μB on average, and gave an order to 10 of 11 that really have none. Its competing phases and elements may have used any of our builds. Put on one zero, their energies agreed within 0.13 meV per atom in nine of ten, but about one magnetic run in fifty ended in another state."}, "notes": ["The moments are spins alone, and a site's is that within a sphere whose radius is about 0.4 of its atom's shortest bond.", "In our tests on five chlorides and bromides, the gap in r²SCAN with a U was up to 1.5 eV too narrow."], "caution": "Some of these results are doubtful; see the notes after them.", "values": {"magnetic_order": "antiferromagnetic", "kind_of_order_is_decided_in_this_method": true, "net_moment_μB_per_formula_unit": 0.0, "site_moments_μB": {"Mn": [4.53, -4.53]}, "list_of_orders": [{"order": "the ground state's order (spins opposed in none of the Mn–Mn pairs at 6.92 Å and all at 7.32 Å)", "energy_meV_per_magnetic_atom": -0.9}, {"order": "spins opposed in none of the Mn–Mn pairs at 6.92 Å and half at 7.32 Å", "energy_meV_per_magnetic_atom": -0.6}, {"order": "spins opposed in all of the Mn–Mn pairs at 6.92 Å and half at 7.32 Å", "energy_meV_per_magnetic_atom": -0.5}, {"order": "spins opposed in all of the Mn–Mn pairs at 6.92 Å and all at 7.32 Å", "energy_meV_per_magnetic_atom": -0.5}, {"order": "parallel spins", "energy_meV_per_magnetic_atom": 0}]}, "structure": {"cell": {"a": 6.917, "b": 8.281, "c": 12.081, "beta": 123.49}, "sites": [["Ba", "4e", 0.2873, 0.106, 0.7427], ["Mn", "2a", 0, 0, 0], ["Br", "4e", 0.1621, 0.0194, 0.2555], ["Br", "4e", 0.2101, 0.7032, 0.049], ["Br", "4e", 0.3734, 0.1672, 0.0471]], "relaxed_in": "r²SCAN+U+rVV10 (U = 1.7 eV on Mn)", "starting_structure": "a calculated one from the Alexandria database"}, "ground_state": {"method": "r²SCAN+U+rVV10", "program": "dft", "energy_above_hull_meV_per_atom": 5}, "notes_on_the_results": {"notes": ["By their coarse meshes of k-points, the list's energies can be several meV off.", "The lowest orders that were compared lie within 1 meV per magnetic atom of each other, so in this method the crystal would order only below about 10 K, if at all, unless other pairs of spins couple more strongly.", "Spins are parallel out to 6.92 Å, and opposed in all of the Mn–Mn pairs at 7.32 Å and in all at 7.44 Å. The spins form alternating (001) layers, 5.0 Å apart. With its spins parallel, the net moment is 5.00 μB per formula unit, which counts the spin outside the spheres too.", "This is the lowest state found from six collinear starts. The list's distances and energies, per Mn, are from rougher runs with fewer k-points, on the structure relaxed from parallel spins. With the full k-points, and relaxed only where that promised a gain, this state lies 0.9 meV per Mn below parallel spins. Relaxing this order promised next to no gain, so its structure is the one to which the parallel start relaxed. The list leaves out further states, from −0.4 up."]}}